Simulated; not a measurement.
{"formula": "SrMnBi2", "space_group": "I4/mmm", "property": "magnetic moments under pressure", "method": {"name": "r²SCAN+rVV10, from cells of slightly less and more volume with the shape and atoms relaxed, at 0 K", "program": "dft", "known_error": "In our tests of r²SCAN on three strongly magnetic metals, the net moment's fall with pressure was within 12% of the measured one in two of them, but three times too small in YFe₂, and in 29 crystals whose d ln m/d ln V was 1 or more, another meta-GGA found no magnetic order in half, and typically differed by a factor of two in the rest."}, "notes": ["The values leave out spin–orbit coupling.", "The remaining notes are on the crystal's structure and ground state.", "A real form can lie above another if it is made at high pressure or temperature. DFT can also misrank two forms, as r²SCAN puts rutile above anatase, and hcp Co above bcc.", "r²SCAN+rVV10 can give a metal moments that are too large, or that the real one lacks, and can choose the wrong order."], "caution": "The crystal's structure or ground state is in some doubt; see the notes after the results.", "values": {"log_moment_slope_with_log_volume": 0.18, "hydrostatic_bulk_modulus_GPa": 36.9}, "structure": {"cell": {"a": 4.54, "c": 23.213}, "sites": [["Sr", "4e", 0, 0, 0.1147], ["Mn", "4d", 0, 0.5, 0.25], ["Bi", "4c", 0, 0.5, 0], ["Bi", "4e", 0, 0, 0.3243]], "relaxed_in": "r²SCAN+rVV10", "starting_structure": "a measured one from the Crystallography Open Database"}, "ground_state": {"method": "r²SCAN+rVV10", "program": "dft", "energy_above_hull_meV_per_atom": 12, "magnetic_order": "antiferromagnetic"}, "notes_on_the_results": {"notes": ["With 2% less and more volume (steps of 0.02 in ln V), and the shape and atoms relaxed, in the same magnetic order, the pressure changes by +0.77 and −0.71 GPa, which is a bulk modulus of 36.9 GPa. Each 1% of volume changes a by 0.22% and c by 0.55%.", "The integral of the spin density's size, which is 1.18 μB per atom, changes by −0.36% when squeezed and by +0.34% when stretched, so d ln m/d ln V is 0.18.", "The remaining notes are on the crystal's structure and ground state.", "The crystal lies 12 meV per atom above another structure of this formula, one from the Materials Project in space group I4/mmm too but with its atoms arranged differently."]}, "run_times": {"this_property": ["r²SCAN+rVV10 relaxation in a fixed cell, 5 runs (8 atoms, 512 k-points, spin-polarised): from 27 s (2 steps) to 42 s (3 steps) on 16 vCPUs (AMD EPYC), summing to 2.8 min."]}}